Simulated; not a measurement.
{"formula": "Sr3CoTaO7", "space_group": "Fmm2", "property": "Bader charges", "method": {"name": "r²SCAN+U (U = 2.3 eV on Co), with Bader's analysis of the density", "program": "our DFT code", "known_error": "In our tests on over 100 crystals, our DFT code's and VASP's mean charges of an element differed by 0.01 e in the median, and by about 0.3 e at most, in perchlorates, where our DFT code's match a calculation with all the electrons."}, "notes": ["Sites are numbered by element in the order of the structure's list, and are given only where an element's atoms differ by 0.05 e or more.", "A Bader charge is not an oxidation state: in a salt it's usually smaller, and in an alloy it also counts how the atoms share the space.", "Our own script averages the atoms' charges, and gives any maximum of the density on a bond between two like atoms of a non-metal or metalloid to those atoms.", "The values leave out spin–orbit coupling.", "The remaining notes are on the crystal's structure and ground state.", "In our tests on oxides, the gap in r²SCAN with a U missed measured ones by 0.5 eV on average, and was about as often too wide as too narrow.", "r²SCAN+U can choose the wrong magnetic order, or give one to a crystal that really has none.", "With a U, an order of the d orbitals can distort a crystal far more than it really does."], "caution": "The crystal's structure or ground state is in some doubt; see the notes after the results.", "values": {"mean_charges_e": {"Sr": 1.61, "Co": 1.68, "Ta": 3.0, "O": -1.36}, "charges_of_unlike_sites_e": {"O1": -1.4, "O2": -1.32, "O3": -1.43, "O4": -1.32, "O5": -1.35}, "mean_basin_volumes_Å3": {"Sr": 16.6, "Co": 7.7, "Ta": 8.7, "O": 13.8}}, "structure": {"cell": {"a": 5.523, "b": 5.582, "c": 21.136}, "sites": [["Sr", "4a", 0, 0, 0], ["Sr", "4a", 0, 0, 0.1634], ["Sr", "4a", 0, 0, 0.3737], ["Co", "4a", 0, 0, 0.5776], ["Ta", "4a", 0, 0, 0.7785], ["O", "4a", 0, 0, 0.4838], ["O", "4a", 0, 0, 0.6886], ["O", "4a", 0, 0, 0.8755], ["O", "8b", 0.25, 0.25, 0.0853], ["O", "8b", 0.25, 0.25, 0.2831]], "relaxed_in": "r²SCAN+U (U = 2.3 eV on Co)", "starting_structure": "a calculated one from the Materials Project"}, "ground_state": {"method": "r²SCAN+U", "program": "our DFT code", "energy_above_hull_meV_per_atom": 40, "magnetic_order": "antiferromagnetic", "kind_of_order_is_decided_in_this_method": false}, "notes_on_the_results": {"notes": ["The remaining notes are on the crystal's structure and ground state.", "The crystal's structure is within 0.1 Å of space group I4mm.", "The crystal's relaxation began in space group P4mm with 24 atoms in the primitive cell, and didn't keep that symmetry.", "Another structure of this formula, one from the Materials Project in space group Aea2, lies 14 meV per atom below the crystal."]}, "run_times": {"this_property": ["Our DFT code, r²SCAN+U single point with Bader charges (48 atoms, 77 k-points, spin-polarised): 6.0 min on 16 vCPUs (Intel Xeon)."]}}